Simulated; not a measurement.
{"formula": "Cr(Se2O5)(HSeO3)", "space_group": "Pnma", "property": "effective masses", "method": {"name": "r²SCAN+U without spin–orbit coupling or phonons, as the bare bands' conductivity masses, averaged over each edge's carriers at 300 K", "program": "The DFT code and BoltzTraP2 26.3.1"}, "notes": ["A carrier's mass is the harmonic mean over directions.", "The distance to the next band is the least at one k-point, among the states within 0.1 eV of the edge.", "The moments are held in their order, which a real crystal may have lost at 300 K. Another order, even of nearly the same energy, can halve or double a heavy mass.", "Values are capped at 50 mₑ. A heavier mass is only rough, and the interpolation's noise can make it far too light.", "These masses can depend strongly on the U, and with the same U two codes differed by a quarter in one of our tests. Real carriers in such a crystal may hop as small polarons, which are left out.", "Coordinates of k are in the reciprocal axes of the conventional cell.", "The remaining notes are on the crystal's structure and ground state.", "In our tests on oxides, the gap in r²SCAN with a U missed measured ones by 0.5 eV on average, and was about as often too wide as too narrow.", "r²SCAN+U can choose the wrong magnetic order, or give one to a crystal that really has none."], "caution": "Some of these results are doubtful; see the notes after them.", "structure": {"cell": {"a": 8.852, "b": 11.273, "c": 7.598}, "sites": [["Cr", "4a", 0, 0, 0], ["H", "4c", 0.134, 0.25, 0.4469], ["Se", "4c", 0.4869, 0.25, 0.3046], ["Se", "8d", 0.2206, 0.6074, 0.2931], ["O", "4c", 0.0258, 0.25, 0.4236], ["O", "4c", 0.1852, 0.25, 0.7797], ["O", "8d", 0.0951, 0.1348, 0.1282], ["O", "8d", 0.1176, 0.0308, 0.7836], ["O", "8d", 0.1665, 0.6031, 0.0811]], "relaxed_in": "r²SCAN+U (U = 1 eV on Cr)", "starting_structure": "a calculated one from the Materials Project"}, "values": {"electron_mass_mₑ": 3.2, "electron_masses_by_direction_mₑ": {"along a": 2.6, "along b": 2.8, "along c": 4.9}, "electron_density_of_states_mass_mₑ": 2.8, "effective_density_of_conduction_states_at_300_K_per_cm3": 1.2e+20, "conduction_bottom_at": "Γ", "distance_to_the_next_conduction_band_of_its_spin_eV": 0.0, "hole_mass_mₑ": 4.2, "hole_masses_by_direction_mₑ": {"along a": 2.4, "along c": 3.3, "along b": "over 50"}, "hole_density_of_states_mass_mₑ": 4.4, "effective_density_of_valence_states_at_300_K_per_cm3": 2.3e+20, "valence_top_at": "zone-boundary point k = (0, 0.5, 0)", "distance_to_the_next_valence_band_of_its_spin_eV": 0.1}, "ground_state": {"method": "r²SCAN+U", "program": "dft", "energy_above_hull_meV_per_atom": 8, "magnetic_order": "antiferromagnetic"}, "notes_on_the_results": {"notes": ["The valence band comes within 0.02 eV of its top at Γ too.", "Holes, whose edge lies at the zone-boundary point k = (0, 0.5, 0): 2.39 mₑ along a, 3.30 along c and 1500 along b, with a harmonic mean of 4.15. Their band comes within 0.02 eV of that edge at Γ, where the gap counts as direct. Their density-of-states mass, with all bands and valleys, is 4.42 mₑ. At the edge's own wavevector, the next band of its spin lies 0.26 eV lower. Among the states within 0.1 eV of the edge, that vertical distance falls to about 0.10 eV.", "The remaining notes are on the crystal's structure and ground state.", "The crystal lies 8 meV per atom above another structure of this formula, one from the Materials Project in space group P2_1/c."], "on_the_method": {"known_error": "We have no test on magnets or on bands as narrow as its electrons' and holes', whose masses depend strongly on the functional and the U, and whose real carriers often hop as small polarons."}}, "run_times": {"this_property": ["r²SCAN+U single point with band energies, 7 runs (52 atoms, 72 k-points, spin-polarised): from 85 s (bands at 25 k-points) to 4.2 min (bands at 160 k-points) on 16 vCPUs (AMD EPYC), summing to 26 min.", "BoltzTraP2, band interpolation and Boltzmann transport (52 atoms, 24 bands, 433 irreducible k-points): 6 s on 4 vCPUs (AMD EPYC).", "Together these used 6.8 vCPU-hours."]}}